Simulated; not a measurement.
{"formula": "K2RaSnPo4", "space_group": "I-42m", "property": "Bader charges", "method": {"name": "r²SCAN+rVV10, with Bader's analysis of the density", "program": "our DFT code", "known_error": "In our tests on over 100 crystals, our DFT code's and VASP's mean charges of an element differed by 0.01 e in the median, and by about 0.3 e at most, in perchlorates, where our DFT code's match a calculation with all the electrons."}, "notes": ["A Bader charge is not an oxidation state: in a salt it's usually smaller, and in an alloy it also counts how the atoms share the space.", "Our own script averages the atoms' charges, and gives any maximum of the density on a bond between two like atoms of a non-metal or metalloid to those atoms.", "The values leave out spin–orbit coupling.", "The remaining notes are on the crystal's structure and ground state.", "Nearly all the compounds of Po and Ra from which the hull is built are copies of like elements' compounds, so a missing competing phase is likelier than usual.", "The ground state's two gaps alone don't show whether spin–orbit coupling has inverted the bands.", "Without spin–orbit coupling, the gap in r²SCAN+rVV10 of a compound of Pb, Bi or Po can be far wider than the real one, as it is in PbTe and Bi₂Te₃.", "With spin–orbit coupling a gap in r²SCAN+rVV10 is usually too narrow, unless the bands are inverted, so it needn't be nearer the real one than the gap without."], "structure": {"cell": {"a": 8.601, "c": 8.662}, "sites": [["K", "4c", 0, 0.5, 0], ["Ra", "2a", 0, 0, 0], ["Sn", "2b", 0, 0, 0.5], ["Po", "8i", 0.1962, 0.1962, 0.3102]], "relaxed_in": "r²SCAN+rVV10", "starting_structure": "a guess, made by putting other elements into another crystal's structure, with its cell estimated from like compounds, by learned potentials and a fit to DFT's volumes"}, "values": {"mean_charges_e": {"K": 0.78, "Ra": 1.4, "Sn": 0.53, "Po": -0.87}, "mean_basin_volumes_Å3": {"K": 22.8, "Ra": 34.7, "Sn": 27.8, "Po": 53.1}}, "ground_state": {"method": "r²SCAN+rVV10", "program": "our DFT code", "energy_above_hull_meV_per_atom": 0, "magnetic_order": "none"}, "run_times": {"this_property": ["Our DFT code, r²SCAN+rVV10 single point with Bader charges (8 atoms, 5×5×5 k-mesh): 21 s on 4 vCPUs (AMD EPYC)."]}}